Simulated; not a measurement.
{"formula": "CaMnBi2", "space_group": "P4/nmm", "property": "magnetic moments under pressure", "method": {"name": "r²SCAN+rVV10, from cells of slightly less and more volume with the shape and atoms relaxed, at 0 K", "program": "dft", "known_error": "In our tests of r²SCAN on three strongly magnetic metals, the net moment's fall with pressure was within 12% of the measured one in two of them, but three times too small in YFe₂, and in 29 crystals whose d ln m/d ln V was 1 or more, another meta-GGA found no magnetic order in half, and typically differed by a factor of two in the rest."}, "notes": ["The values leave out spin–orbit coupling.", "The remaining notes are on the crystal's structure and ground state.", "r²SCAN+rVV10 can give a metal moments that are too large, or that the real one lacks, and can choose the wrong order."], "caution": "Some of these results are doubtful; see the notes after them.", "structure": {"origin_choice": 2, "cell": {"a": 4.472, "c": 11.052}, "sites": [["Ca", "2c", 0.25, 0.25, 0.2696], ["Mn", "2a", 0.75, 0.25, 0], ["Bi", "2b", 0.75, 0.25, 0.5], ["Bi", "2c", 0.25, 0.25, 0.8404]], "relaxed_in": "r²SCAN+rVV10", "starting_structure": "a measured one from the Crystallography Open Database"}, "values": {"log_moment_slope_with_log_volume": 0.2, "hydrostatic_bulk_modulus_GPa": 38.4}, "ground_state": {"method": "r²SCAN+rVV10", "program": "dft", "energy_above_hull_meV_per_atom": 0, "magnetic_order": "antiferromagnetic"}, "notes_on_the_results": {"notes": ["With 2% less and more volume (steps of 0.02 in ln V), and the shape and atoms relaxed, in the same magnetic order, the pressure changes by +0.80 and −0.74 GPa, which is a bulk modulus of 38.4 GPa. Each 1% of volume changes a by 0.21% and c by 0.58%.", "The integral of the spin density's size, which is 1.17 μB per atom, changes by −0.40% when squeezed and by +0.38% when stretched, so d ln m/d ln V is 0.20.", "Its elastic constants didn't settle whether the structure is mechanically stable, and these results are for it with its symmetry kept.", "The remaining notes are on the crystal's structure and ground state.", "Spin–orbit coupling takes the ground state's density of states at the Fermi level from 0.23 to 0.31 per eV per atom."]}, "run_times": {"this_property": ["r²SCAN+rVV10 relaxation in a fixed cell, 7 runs (8 atoms, 384 k-points, spin-polarised): from 23 s (2 steps) to 34 s (4 steps) on 16 vCPUs (AMD EPYC), summing to 3.2 min."]}}